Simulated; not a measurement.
{"property": "migration barrier, by several methods", "host": "SiC", "host_structure": "4H", "defect": "interstitial Cr", "charge": 1, "unpaired_electrons": 1, "definition": "The highest point of the lowest path that was found on which the guest can travel without end in at least one direction, counted from the defect's lowest form (a form is a relaxed local minimum), at a fixed charge and spin. As for diffusion in equilibrium, the path needn't pass through that form, though a guest that starts there has to get out of it first. The guest may take a host atom's site while that atom stays beside it (within 3.3 Å for the lowest form, unless the path has a lower one, and about 4.7 Å on the way, or 0.3 Å more in the larger cell). It leaves out the energy to form the defect, and any trapping at others. That path is r²SCAN's, for travel within the (0 0 1) plane. A rough first look in r²SCAN tried the charges +3, +2, +1 and 0. This one was taken as the lowest of those over part of the gap. It needn't be the stable one at a given Fermi level.", "in_every_method": "The structures are r²SCAN's, in fixed supercells on the host's r²SCAN lattice, and the other methods' values are at those. A method shares the doubts of those that it builds on. There is no zero-point, thermal or spin–orbit term, and the two functionals have no added dispersion term. The number of unpaired electrons is held. A charged cell has a uniform background, and no correction, which would nearly cancel in a barrier.", "check_against_measurements": "Only the two functionals were set against measurements of anything like this defect. The search can miss a lower form or path, which no later method would mend, and a measured barrier can include trapping or be along a harder direction.", "methods": [{"method": "r²SCAN", "program": "dft", "how": "Plane-wave PAW DFT, on the host's r²SCAN lattice, with the supercell fixed and all atoms free. Forms were relaxed from many starts and joined by climbing-image elastic bands, in r²SCAN at 420 eV, in 96 sites with one mean-value k-point. The search then went on from its low forms and hops in 400 sites with one mean-value k-point. In all it took 270 relaxations and 205 bands in r²SCAN. r²SCAN's barrier is from single points on the deciding structures, at 520 eV with 2×2×2 k-points. Those runs were made earlier, and aren't among the times below.", "known_error": "It missed 10 loosely measured barriers of interstitials, most in nitrides, by 0.43 eV on average (at worst 1.15 too low).", "doubts": ["Some of these results are doubtful; see the notes after them."], "barrier_eV": 3.22, "notes_on_the_results": {"doubts": ["If the spin changes on the way, to 3 unpaired electrons, the barrier in r²SCAN could be as low as 3.01 eV. The crossing between the spins wasn't calculated.", "If the spin changes on the way, to 3 unpaired electrons, the barrier in HSE06 could be as low as 3.01 eV. The crossing between the spins wasn't calculated. That was in the earlier runs, in which HSE06 also relaxed the structures.", "If the spin changes on the way, to 5 unpaired electrons, the barrier in r²SCAN in the smaller cell could be as low as 3.12 eV. The crossing between the spins wasn't calculated."]}}, {"method": "HSE06", "program": "dft", "how": "r²SCAN's value, plus the change from r²SCAN to HSE06 in self-consistent single points, in 96 sites at 520 eV with one mean-value k-point.", "known_error": "With its own structures it did about as well as r²SCAN on those.", "barrier_eV": 3.39}, {"method": "RPA+ on r²SCAN's orbitals", "program": "dft", "how": "r²SCAN's value, plus the change from r²SCAN to exact exchange with random-phase correlation and a local short-range correction, evaluated once on r²SCAN's orbitals. That is for the whole cell of 96 sites at 500 eV, without the cores' correlation, at the one k-point (½, ½, 0).", "known_error": "It wasn't checked on this sort of defect, and was no nearer than r²SCAN to other guests' measured barriers. Another k-point moved its change by up to 0.24 eV in a test with a small gap, and by 0.03 or less in four others.", "barrier_eV": 3.43, "each_run_with_its_scf": ["15.0 minutes on 32 vCPUs, with 24 GiB", "19.0 minutes on 32 vCPUs, with 24 GiB"]}, {"method": "RPA+ on HSE06's orbitals", "program": "dft", "how": "HSE06's value, plus the change from HSE06 to exact exchange with random-phase correlation and a local short-range correction, evaluated once on HSE06's orbitals. That is for the whole cell of 96 sites at 500 eV, without the cores' correlation, at the one k-point (½, ½, 0).", "known_error": "It wasn't checked on this sort of defect, and was no nearer than r²SCAN to other guests' measured barriers. Other k-points moved its change by up to 0.05 eV in five hops in Si and Ge.", "barrier_eV": 3.5, "each_run_with_its_scf": ["17.4 minutes on 32 vCPUs, with 32 GiB", "23.0 minutes on 32 vCPUs, with 32 GiB"]}, {"method": "CCSD(T) embedded in RPA+", "program": "dft", "how": "The value in RPA+ on HSE06's orbitals, plus the change when coupled cluster with singles, doubles and perturbative triples replaces it for 61 electrons on and around 1 Cr, 6 C and 4 Si, in the same cell and at the same k-point. It keeps about 8 to 11 virtual natural orbitals for each occupied one, with an MP2 correction for more. The rest of the crystal stays in RPA+.", "known_error": "It wasn't checked on this sort of defect, and was no nearer than r²SCAN to other guests' measured barriers. A larger region or more virtual orbitals moved it by up to 0.03 eV in five simple closed-shell hops.", "barrier_eV": 3.54, "each_run_with_its_scf_and_rpa": ["84.8 minutes on 60 vCPUs, with 83 GiB", "74.2 minutes on 60 vCPUs, with 84 GiB"]}], "warnings_in_those_runs": {"correlation_precision": "With these settings, the correlated method runs partly below double precision."}, "structures": {"about": "r²SCAN's places in the smaller cell, in Å, of the atoms near the change, at the minimum and then at the saddle, where like atoms are paired by nearness. The saddle needn't lie beside the minimum, so the arrows needn't show a single hop, and an atom's periodic image may be nearer to the guest than the place that is shown. A star marks CCSD(T)'s region.", "unit_cell_ang": [[3.078, 0.0, 0.0], [-1.539, 2.665, 0.0], [0.0, 0.0, 10.077]], "supercell_ang": [[0.0, 0.0, 10.077], [0.0, 10.661, 0.0], [-9.233, -5.33, 0.0]], "atoms": ["Cr* 0.00 0.00 0.00 → 1.28 0.32 0.40", "C* 1.57 -0.91 1.14 → 1.57 -1.14 1.31", "Si* 1.58 0.91 1.77 → 1.55 1.32 2.16", "C* 1.54 0.89 -1.40 → 1.52 0.90 -1.54", "Si* 1.69 -0.98 -0.85 → 1.58 -1.04 -1.20", "Si* 0.00 1.95 -0.85 → -0.06 1.82 -0.85", "Si* -1.69 -0.98 -0.85 → -1.53 -0.90 -0.79", "C* 0.00 1.81 1.14 → -0.02 1.85 1.15", "C* -1.57 -0.91 1.14 → -1.53 -0.89 1.11", "C* 0.00 -1.78 -1.40 → -0.05 -1.84 -1.49", "C* -1.55 0.89 -1.40 → -1.57 0.89 -1.41", "C 3.09 1.78 1.11 → 3.06 1.79 1.14", "Si 0.00 -1.83 1.77 → -0.05 -1.84 1.78", "Si -1.58 0.91 1.77 → -1.55 0.89 1.75", "Si 3.08 1.78 -0.77 → 3.07 1.77 -0.81", "Si 3.09 -1.79 1.75 → 3.15 -1.85 1.79"]}, "run_times": ["r²SCAN single point, in the DFT code, 2 runs (97 atoms): 8 to 20 s each on 16 vCPUs (AMD EPYC).", "HSE06 single point, in the DFT code, 2 runs (97 atoms): 73 to 111 s each on 16 vCPUs (AMD EPYC).", "RPA+ single point on r²SCAN's orbitals, in the DFT code, 2 runs (97 atoms): 899 to 1,143 s each on 32 vCPUs (AMD EPYC).", "RPA+ single point on HSE06's orbitals, in the DFT code, 2 runs (97 atoms): 1,046 to 1,381 s each on 32 vCPUs (AMD EPYC).", "CCSD(T) within RPA+ single point on HSE06's orbitals, in the DFT code, 2 runs (97 atoms): 4,453 to 5,091 s each on 60 vCPUs (Intel Xeon)."]}